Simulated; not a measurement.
{"formula": "TlY(SeO4)2", "space_group": "P-3m1", "property": "refractive index and optical absorption", "method": {"name": "r²SCAN by independent particles, moved to HSE06's gap, without excitons, local fields, phonons or spin–orbit coupling", "program": "dft", "known_error": "In our tests on 54 crystals with direct gaps over 1.2 eV, it missed the refractive index measured below the gap by 3% on average, while Abbe numbers were about a quarter too high, and absorption near the edge was often only half the measured."}, "notes": ["If p, d or f levels of Tl form a band edge, spin–orbit coupling mixes them, which can brighten a weak or forbidden transition, though not one that parity forbids, and can shrink the spread between polarisations.", "The remaining notes are on the crystal's structure and ground state.", "The gap in r²SCAN is typically 20 to 30% too narrow, by our tests."], "caution": "Some of these results are doubtful; see the notes after them.", "structure": {"cell": {"a": 5.672, "c": 7.917}, "sites": [["Tl", "1a", 0, 0, 0], ["Y", "1b", 0, 0, 0.5], ["Se", "2d", "1/3", "2/3", 0.2494], ["O", "2d", "1/3", "2/3", 0.0459], ["O", "6i", 0.1769, 0.8231, 0.3245]], "relaxed_in": "r²SCAN", "starting_structure": "a calculated one, made by putting other elements into a structure from the Materials Project or the Crystallography Open Database and relaxing it with the learned potential PET-OMat"}, "values": {"refractive_index_at_long_wavelengths": 1.7, "electronic_permittivity": 2.87, "refractive_index_at_589_nm": 1.72, "refractive_index_at_589_nm_by_polarisation": {"across c": 1.71, "along c": 1.74}, "birefringence_at_long_wavelengths": 0.03, "birefringence_at_589_nm": 0.031, "abbe_number": 43, "onset_of_direct_absorption_at_1_per_μm_eV": 6.16, "onset_above_band_gap_eV": 0.49, "onset_of_direct_absorption_at_10_per_μm_eV": 6.33, "direct_absorption_at_589_nm_per_μm": 0, "efficiency_of_an_ideal_solar_cell_0.5_μm_thick_by_direct_absorption_percent": 0.0}, "ground_state": {"method": "r²SCAN", "program": "dft", "energy_above_hull_meV_per_atom": 10, "magnetic_order": "none"}, "notes_on_the_results": {"notes": ["Every transition is moved up by 1.10 eV, which makes the least direct gap 5.99 eV, as in HSE06. The band gap in HSE06 is 5.66 eV, and without phonons nothing is absorbed between the two.", "The transition across r²SCAN's least direct gap, at A, is forbidden or nearly so: its Kane energy 2|p|²/m is under 0.01 eV. The first transition at that point whose mean Kane energy is 1 eV or more lies 0.38 eV higher.", "Some polarisation reaches 1 per μm at 6.15 eV, and at 6.27 eV all of them do, a spread of 0.12 eV. By axis, it is first reached at 6.15 eV across c and 6.27 eV along c.", "Up to 13 eV, the mean ε₂, smoothed by 0.1 eV, has peaks of 1.6 at 6.9 eV, 5.9 at 8.5 eV and 3.5 at 9.9 eV.", "Spin–orbit coupling, which is left out, narrows the least direct gap by 0.08 eV, and may move the onsets by as much.", "The onsets share the error of HSE06's gap. In our tests on crystals other than halides to which it gave 4 to 6 eV, HSE06 missed 14 measured band gaps by 0.4 eV on average, nearly always too narrow, and 28 edges of absorption by as much, either way.", "The remaining notes are on the crystal's structure and ground state.", "The crystal lies 10 meV per atom above another structure of this formula, one from Alexandria in space group C2/m."]}, "run_times": {"this_property": ["HSE06 single point with band energies (12 atoms, 36 k-points, bands at 3 k-points): 17 s on 16 vCPUs (AMD EPYC).", "r²SCAN single point with independent-particle optics (12 atoms, 100 k-points, 101 bands, k·p interpolation between the k-points): 39 s on 4 vCPUs (Intel Xeon).", "r²SCAN single point with independent-particle optics (12 atoms, 100 k-points, 1 k-point for the optics, 32 empty bands): 10 s on 4 vCPUs (AMD EPYC).", "Together these used 7.8 vCPU-minutes."]}}